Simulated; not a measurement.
{"material": "Cd(0001) on Si-ended Mo₃Si(110) (A15 structure)", "family": "metal films on silicides and a germanide", "design": {"metal": "Cd(0001)", "substrate": "Mo3Si(110):Si"}, "interface": "Cd(0001) on Si-ended Mo₃Si(110) (A15 structure)", "metal_structure": "hcp", "model": "A clean film on a clean face, at 0 K. It is strained to a common cell with at least six of its atoms to a layer, and never to a smaller one or a multiple of that, even where the two lattices match, so it usually meets the face at many different sites. The work of adhesion is the work to part them, or twice the metal's surface energy if that is less. The contact angle follows from it by the Young–Dupré equation.", "method": "r²SCAN+rVV10 with PAW at 450 eV, in the DFT code. The learned potential PET-MAD searched for the face's reconstruction and the film's placing, and DFT relaxed the lowest that it found, with the ceramic's lower half held and the film's outer layers rigid. There is no dipole correction. Each material's crystal and surface energy, and an insulator's band edges, were calculated once beforehand, and aren't among this design's timed runs.", "check_against_measurements": {"summary": "No measurement of wetting was found for these crystals, so the values are unchecked. On insulating oxides and halides, the same method's changes were 0.73 J/m² off, against 0.84 for predicting none.", "properties": {}}, "known_limit": "The work to part is the strained film's, while the metal's surface energy is the unstrained one. The contact angle, the cap on the work of adhesion and any interface energy therefore mix the two, and may be biased where the strain changes the film's area by over 5%, as it does in this cell. The size of that bias wasn't calculated.", "warnings": ["This face's ending names its highest atoms, or an ionic crystal's highest cation, which needn't make up its whole outer plane."], "work_of_adhesion_J_per_m2": 0.92, "work_to_part_J_per_m2": 1.46, "work_to_part_before_sides_relax_J_per_m2": 1.76, "work_to_part_by_PET_MAD_J_per_m2": 1.2, "given_back_as_sides_relax_J_per_m2": {"film": 0.26, "ceramic": 0.04}, "contact_angle_degrees": 0, "metal_surface_energy_J_per_m2": 0.46, "ceramic_surface_energy_mean_of_both_faces_J_per_m2": 3.19, "first_layer_above_highest_ceramic_atom_angstrom": 2.29, "first_layer_to_nearest_ceramic_atom": {"Cd–Mo": {"least_angstrom": 2.99, "mean_angstrom": 3.33, "film_atoms": 14, "film_atoms_near_the_least": 10, "near_means_within_angstrom": 0.35}, "Cd–Si": {"least_angstrom": 2.66, "mean_angstrom": 2.89, "film_atoms": 14, "film_atoms_near_the_least": 11, "near_means_within_angstrom": 0.35}}, "in_the_top_angstrom_of_a_cell_of_the_bare_face": "2 Si and 2 Mo", "area_angstrom2": 100.8, "film_principal_strains": [-0.005, -0.0521], "angle_as_laid_between_film_shortest_in_plane_bond_and_face_shortest_repeat_degrees": 31.2, "k_mesh": [5, 2, 1], "crystals": ["Mo₃Si is indexed in Pm-3n, with a = 4.874 Å, as DFT relaxed it. It started from the Crystallography Open Database's entry 1539541, which PET-MAD relaxed first."], "structure_relaxed_by_PET_MAD": {"cell_angstrom": [[0.0, 4.874, 0.0], [-20.679, 0.0, 0.0], [0.0, 0.0, 31.442]], "elements": ["Mo", "Mo", "Mo", "Mo", "Mo", "Mo", "Mo", "Mo", "Mo", "Mo", "Mo", "Mo", "Mo", "Mo", "Mo", "Mo", "Mo", "Mo", "Si", "Si", "Si", "Si", "Si", "Si", "Mo", "Mo", "Mo", "Mo", "Mo", "Mo", "Mo", "Mo", "Mo", "Mo", "Mo", "Mo", "Mo", "Mo", "Mo", "Mo", "Mo", "Mo", "Si", "Si", "Si", "Si", "Si", "Si", "Mo", "Mo", "Mo", "Mo", "Mo", "Mo", "Mo", "Mo", "Mo", "Mo", "Mo", "Mo", "Mo", "Mo", "Mo", "Mo", "Mo", "Mo", "Si", "Si", "Si", "Si", "Si", "Si", "Cd", "Cd", "Cd", "Cd", "Cd", "Cd", "Cd", "Cd", "Cd", "Cd", "Cd", "Cd", "Cd", "Cd", "Cd", "Cd", "Cd", "Cd", "Cd", "Cd", "Cd", "Cd", "Cd", "Cd", "Cd", "Cd", "Cd", "Cd", "Cd", "Cd", "Cd", "Cd", "Cd", "Cd", "Cd", "Cd", "Cd", "Cd", "Cd", "Cd", "Cd", "Cd", "Cd", "Cd", "Cd", "Cd", "Cd", "Cd", "Cd", "Cd", "Cd", "Cd", "Cd", "Cd", "Cd", "Cd"], "positions_angstrom": [[-2.799, 2.409, 5.5], [-9.692, 2.409, 5.5], [-16.585, 2.409, 5.5], [-0.647, 0.02, 5.501], [-7.54, 0.02, 5.501], [-14.433, 0.02, 5.501], [-5.171, 1.219, 6.388], [-12.064, 1.219, 6.388], [-18.957, 1.219, 6.388], [-5.169, 3.656, 6.397], [-12.062, 3.656, 6.397], [-18.955, 3.656, 6.397], [-0.917, 2.439, 6.957], [-7.81, 2.439, 6.957], [-14.703, 2.439, 6.957], [-2.529, 4.873, 6.958], [-9.422, 4.873, 6.958], [-16.315, 4.873, 6.958], [-0.007, 0.001, 8.002], [-6.9, 0.001, 8.002], [-13.793, 0.001, 8.002], [-3.439, 2.436, 8.001], [-10.332, 2.436, 8.001], [-17.225, 2.436, 8.001], [-6.081, 2.437, 8.815], [-12.974, 2.437, 8.815], [-19.867, 2.437, 8.815], [-4.259, 4.874, 8.815], [-11.152, 4.874, 8.815], [-18.045, 4.874, 8.815], [-1.723, 1.218, 9.665], [-8.616, 1.218, 9.665], [-15.509, 1.218, 9.665], [-1.723, 3.656, 9.665], [-8.616, 3.656, 9.665], [-15.509, 3.656, 9.665], [-4.334, 2.437, 10.556], [-11.226, 2.439, 10.562], [-18.122, 2.439, 10.567], [-6.006, 0.001, 10.556], [-12.898, 0.001, 10.564], [-19.791, 0.001, 10.567], [-3.434, 4.882, 11.421], [-10.327, 4.871, 11.425], [-17.224, 4.874, 11.435], [-6.904, 2.433, 11.418], [-13.792, 2.444, 11.43], [-20.687, 2.444, 11.43], [-2.505, 2.44, 12.26], [-9.401, 2.436, 12.259], [-16.299, 2.437, 12.255], [-0.934, 4.876, 12.268], [-7.833, 4.872, 12.259], [-14.726, 4.879, 12.254], [-5.173, 1.218, 13.092], [-12.041, 1.224, 13.077], [-18.972, 1.211, 13.088], [-5.175, 3.655, 13.053], [-12.054, 3.66, 13.099], [-18.963, 3.649, 13.11], [-0.734, 2.444, 14.088], [-7.613, 2.429, 14.081], [-14.487, 2.456, 14.093], [-2.735, 0.012, 14.081], [-9.604, -0.002, 14.078], [-16.523, -0.01, 14.113], [-0.094, 0.021, 14.646], [-6.952, -0.051, 14.599], [-13.873, 0.055, 14.584], [-3.391, 2.487, 14.593], [-10.248, 2.416, 14.63], [-17.141, 2.386, 14.605], [-9.661, 3.639, 17.258], [-8.299, 6.066, 16.737], [-12.31, 3.539, 16.234], [-11.234, 6.028, 17.674], [-15.552, 3.675, 16.755], [-14.009, 6.212, 17.011], [-18.767, 3.755, 16.246], [-17.097, 6.013, 17.171], [-21.451, 3.697, 17.57], [-19.916, 6.173, 17.466], [-24.402, 3.863, 17.057], [-22.732, 6.161, 16.722], [-27.313, 3.584, 17.25], [-25.91, 6.161, 16.31], [-11.074, 4.582, 20.402], [-9.575, 7.039, 20.141], [-13.936, 4.58, 19.474], [-12.674, 7.042, 20.424], [-16.853, 4.618, 20.478], [-15.516, 7.072, 19.567], [-19.886, 4.6, 20.212], [-18.381, 7.072, 19.932], [-22.962, 4.577, 20.256], [-21.44, 7.02, 20.376], [-25.843, 4.537, 20.109], [-24.41, 6.938, 19.372], [-8.092, 4.622, 19.657], [-27.314, 6.995, 20.418], [-9.59, 3.765, 23.156], [-8.113, 6.202, 23.156], [-12.545, 3.765, 23.156], [-11.068, 6.202, 23.156], [-15.499, 3.765, 23.156], [-14.022, 6.202, 23.156], [-18.453, 3.765, 23.156], [-16.976, 6.202, 23.156], [-21.407, 3.765, 23.156], [-19.93, 6.202, 23.156], [-24.361, 3.765, 23.156], [-22.884, 6.202, 23.156], [-27.315, 3.765, 23.156], [-25.838, 6.202, 23.156], [-11.068, 4.577, 25.942], [-9.59, 7.014, 25.942], [-14.022, 4.577, 25.942], [-12.545, 7.014, 25.942], [-16.976, 4.577, 25.942], [-15.499, 7.014, 25.942], [-19.93, 4.577, 25.942], [-18.453, 7.014, 25.942], [-22.884, 4.577, 25.942], [-21.407, 7.014, 25.942], [-25.838, 4.577, 25.942], [-24.361, 7.014, 25.942], [-8.113, 4.577, 25.942], [-27.315, 7.014, 25.942]]}, "structure_relaxed_by_DFT": {"cell_angstrom": [[0.0, 4.874, 0.0], [-20.679, 0.0, 0.0], [0.0, 0.0, 31.442]], "elements": ["Mo", "Mo", "Mo", "Mo", "Mo", "Mo", "Mo", "Mo", "Mo", "Mo", "Mo", "Mo", "Mo", "Mo", "Mo", "Mo", "Mo", "Mo", "Si", "Si", "Si", "Si", "Si", "Si", "Mo", "Mo", "Mo", "Mo", "Mo", "Mo", "Mo", "Mo", "Mo", "Mo", "Mo", "Mo", "Mo", "Mo", "Mo", "Mo", "Mo", "Mo", "Si", "Si", "Si", "Si", "Si", "Si", "Mo", "Mo", "Mo", "Mo", "Mo", "Mo", "Mo", "Mo", "Mo", "Mo", "Mo", "Mo", "Mo", "Mo", "Mo", "Mo", "Mo", "Mo", "Si", "Si", "Si", "Si", "Si", "Si", "Cd", "Cd", "Cd", "Cd", "Cd", "Cd", "Cd", "Cd", "Cd", "Cd", "Cd", "Cd", "Cd", "Cd", "Cd", "Cd", "Cd", "Cd", "Cd", "Cd", "Cd", "Cd", "Cd", "Cd", "Cd", "Cd", "Cd", "Cd", "Cd", "Cd", "Cd", "Cd", "Cd", "Cd", "Cd", "Cd", "Cd", "Cd", "Cd", "Cd", "Cd", "Cd", "Cd", "Cd", "Cd", "Cd", "Cd", "Cd", "Cd", "Cd", "Cd", "Cd", "Cd", "Cd", "Cd", "Cd"], "positions_angstrom": [[-2.799, 2.409, 5.5], [-9.692, 2.409, 5.5], [-16.585, 2.409, 5.5], [-0.647, 0.02, 5.501], [-7.54, 0.02, 5.501], [-14.433, 0.02, 5.501], [-5.171, 1.219, 6.388], [-12.064, 1.219, 6.388], [-18.957, 1.219, 6.388], [-5.169, 3.656, 6.397], [-12.062, 3.656, 6.397], [-18.955, 3.656, 6.397], [-0.917, 2.439, 6.957], [-7.81, 2.439, 6.957], [-14.703, 2.439, 6.957], [-2.529, 4.873, 6.958], [-9.422, 4.873, 6.958], [-16.315, 4.873, 6.958], [-0.007, 0.001, 8.002], [-6.9, 0.001, 8.002], [-13.793, 0.001, 8.002], [-3.439, 2.436, 8.001], [-10.332, 2.436, 8.001], [-17.225, 2.436, 8.001], [-6.081, 2.437, 8.815], [-12.974, 2.437, 8.815], [-19.867, 2.437, 8.815], [-4.259, 4.874, 8.815], [-11.152, 4.874, 8.815], [-18.045, 4.874, 8.815], [-1.723, 1.218, 9.665], [-8.616, 1.218, 9.665], [-15.509, 1.218, 9.665], [-1.723, 3.656, 9.665], [-8.616, 3.656, 9.665], [-15.509, 3.656, 9.665], [-4.321, 2.44, 10.536], [-11.215, 2.436, 10.548], [-18.109, 2.437, 10.539], [-6.018, 0.0, 10.537], [-12.906, 0.002, 10.543], [-19.8, 0.003, 10.543], [-3.43, 4.883, 11.408], [-10.318, 4.876, 11.42], [-17.222, 4.87, 11.419], [-6.908, 2.434, 11.409], [-13.794, 2.445, 11.42], [-20.692, 2.438, 11.413], [-2.493, 2.438, 12.255], [-9.388, 2.447, 12.263], [-16.292, 2.437, 12.25], [-0.942, 4.869, 12.254], [-7.84, 4.882, 12.266], [-14.731, 4.881, 12.25], [-5.169, 1.226, 13.094], [-12.035, 1.228, 13.083], [-18.972, 1.216, 13.074], [-5.17, 3.663, 13.044], [-12.047, 3.668, 13.112], [-18.963, 3.653, 13.104], [-0.732, 2.436, 14.1], [-7.59, 2.441, 14.082], [-14.482, 2.454, 14.068], [-2.731, 0.011, 14.06], [-9.598, 0.008, 14.116], [-16.527, -0.006, 14.093], [-0.114, 0.009, 14.644], [-6.953, -0.044, 14.614], [-13.891, 0.063, 14.59], [-3.367, 2.495, 14.597], [-10.227, 2.436, 14.643], [-17.128, 2.386, 14.597], [-9.628, 3.694, 17.177], [-8.248, 6.117, 16.741], [-12.335, 3.561, 16.255], [-11.198, 6.074, 17.629], [-15.54, 3.664, 16.699], [-13.998, 6.16, 17.026], [-18.8, 3.725, 16.206], [-17.105, 6.014, 17.085], [-21.465, 3.677, 17.594], [-19.914, 6.144, 17.436], [-24.369, 3.818, 17.072], [-22.723, 6.136, 16.689], [-27.278, 3.625, 17.206], [-25.861, 6.154, 16.26], [-11.077, 4.585, 20.282], [-9.573, 7.054, 20.12], [-14.024, 4.591, 19.65], [-12.65, 7.04, 20.28], [-16.9, 4.58, 20.356], [-15.536, 7.045, 19.457], [-19.892, 4.562, 20.225], [-18.394, 7.022, 19.896], [-22.963, 4.558, 20.243], [-21.423, 6.986, 20.267], [-25.863, 4.569, 19.988], [-24.364, 6.974, 19.519], [-8.105, 4.628, 19.6], [-27.317, 7.014, 20.33], [-9.6, 3.757, 22.986], [-8.123, 6.194, 22.986], [-12.554, 3.757, 22.986], [-11.077, 6.194, 22.986], [-15.508, 3.757, 22.986], [-14.031, 6.194, 22.986], [-18.462, 3.757, 22.986], [-16.985, 6.194, 22.986], [-21.416, 3.757, 22.986], [-19.939, 6.194, 22.986], [-24.37, 3.757, 22.986], [-22.893, 6.194, 22.986], [-27.325, 3.757, 22.986], [-25.848, 6.194, 22.986], [-11.077, 4.57, 25.772], [-9.6, 7.006, 25.772], [-14.031, 4.57, 25.772], [-12.554, 7.006, 25.772], [-16.985, 4.57, 25.772], [-15.508, 7.006, 25.772], [-19.939, 4.57, 25.772], [-18.462, 7.006, 25.772], [-22.893, 4.57, 25.772], [-21.416, 7.006, 25.772], [-25.848, 4.57, 25.772], [-24.37, 7.006, 25.772], [-8.123, 4.57, 25.772], [-27.325, 7.006, 25.772]]}, "work_of_adhesion_is_capped": "The calculated work to part is larger than the metal's own work of cohesion, so the work of adhesion is the latter. The work to part is the interface's, and a margin of under about 0.1 J/m² doesn't settle which would break first.", "notes_on_the_results": {"warnings": ["In every placing that PET-MAD tried, some atom left its layer, so this interface is not abrupt."]}, "run_times": ["search of a film's placings with PET-MAD (128 atoms): 112 s on 16 vCPUs (AMD EPYC).", "r²SCAN+rVV10 relaxation of a slab, 5 runs (56 to 128 atoms): 61 to 828 s each on 16 vCPUs (AMD EPYC)."]}